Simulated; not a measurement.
{"formula": "Sr5Ca3Si4", "space_group": "Pm", "property": "dielectric response", "method": {"name": "r²SCAN perturbation theory, at 0 K", "program": "dft", "known_error": "In our tests against measurements, in r²SCAN, electronic permittivities of main-group and closed-shell compounds were typically 4% too high (65 crystals), and static ones from 20 to 40 were 16% off (20, mostly measured at room temperature)."}, "notes": ["In our tests on crystals that have gaps under 1.5 eV and no Pb or Bi, the electronic permittivity was up to 40% off.", "The indices and the reflectance, at normal incidence, hold well below the gap and above the vibrations, and the polarisability is by Clausius and Mossotti's relation. A single permittivity is a mean over directions, and the single index and the reflectance follow from the mean electronic permittivity. The principal indices are listed lowest first, and the birefringence is their spread.", "Tensors have x along a and y in the plane of a and b, and a Born tensor is that of the atom at its site's listed position, with a row for each direction of the field. An element's sites are numbered in the structure's order.", "The listed frequencies are harmonic, at Γ and transverse, with each degenerate set given once. Stability away from Γ wasn't calculated.", "The static permittivity is for a cell that keeps its shape, so it leaves out any part from a piezoelectric strain."], "caution": "Some of these results are doubtful; see the notes after them.", "structure": {"cell": {"a": 8.112, "b": 4.983, "c": 9.218, "beta": 90.7}, "sites": [["Sr", "1a", 0, 0, 0], ["Sr", "1a", 0.1273, 0, 0.3999], ["Sr", "1a", 0.4943, 0, 0.1363], ["Sr", "1b", 0.4601, 0.5, 0.4981], ["Sr", "1b", 0.9493, 0.5, 0.649], ["Ca", "1a", 0.62, 0, 0.7482], ["Ca", "1b", 0.329, 0.5, 0.894], ["Ca", "1b", 0.8246, 0.5, 0.244], ["Si", "1a", 0.2434, 0, 0.7261], ["Si", "1a", 0.7327, 0, 0.4264], ["Si", "1b", 0.2084, 0.5, 0.2074], ["Si", "1b", 0.7077, 0.5, 0.9245]], "relaxed_in": "r²SCAN", "starting_structure": "a calculated one from the Materials Project"}, "values": {"static_permittivity": 24.9, "electronic_permittivity": 12.3, "ionic_permittivity": 12.6, "refractive_index": 3.5, "principal_refractive_indices": [3.464, 3.515, 3.528], "birefringence": 0.064, "reflectance_below_the_gap": 0.309, "electronic_polarisability_Å3_per_formula_unit": 70.2, "static_permittivity_tensor": [[25.3, 0, 0.1], [0, 26.4, 0], [0.1, 0, 23.0]], "electronic_permittivity_tensor": [[12.4, 0, -0.1], [0, 12.4, 0], [-0.1, 0, 12.0]], "born_charges_e": [{"site": "Sr1", "mean": 2.23, "tensor": [[2.15, 0, 0.03], [0, 2.39, 0], [0.07, 0, 2.15]]}, {"site": "Sr2", "mean": 1.62, "tensor": [[1.77, 0, -0.12], [0, 1.49, 0], [-0.08, 0, 1.59]]}, {"site": "Sr3", "mean": 2.18, "tensor": [[2.09, 0, -0.04], [0, 2.39, 0], [-0.07, 0, 2.08]]}, {"site": "Sr4", "mean": 2.22, "tensor": [[2.1, 0, -0.03], [0, 2.43, 0], [-0.04, 0, 2.12]]}, {"site": "Sr5", "mean": 2.26, "tensor": [[2.14, 0, 0.07], [0, 2.42, 0], [0, 0, 2.23]]}, {"site": "Ca1", "mean": 1.72, "tensor": [[1.77, 0, 0.03], [0, 1.61, 0], [0, 0, 1.78]]}, {"site": "Ca2", "mean": 1.68, "tensor": [[1.68, 0, 0], [0, 1.67, 0], [-0.01, 0, 1.7]]}, {"site": "Ca3", "mean": 1.81, "tensor": [[1.88, 0, -0.12], [0, 1.7, 0], [-0.06, 0, 1.85]]}, {"site": "Si1", "mean": -3.91, "tensor": [[-3.91, 0, 0.09], [0, -4.05, 0], [-0.13, 0, -3.77]]}, {"site": "Si2", "mean": -3.97, "tensor": [[-3.88, 0, 0.01], [0, -4.09, 0], [0.22, 0, -3.93]]}, {"site": "Si3", "mean": -3.9, "tensor": [[-3.89, 0, 0.04], [0, -3.95, 0], [0.23, 0, -3.87]]}, {"site": "Si4", "mean": -3.94, "tensor": [[-3.89, 0, 0.04], [0, -3.99, 0], [-0.13, 0, -3.94]]}], "infrared_active_frequencies_cm-1": [69, 73, 76, 76, 78, 88, 89, 90, 104, 109, 115, 116, 117, 135, 136, 143, 156, 160, 164, 170, 180, 184, 190, 200, 201, 207, 213, 215, 217, 228, 230, 239, 247], "permittivity_that_each_adds": [0.38, 0.04, 0.01, 0.0, 0.45, 0.04, 0.02, 0.07, 0.27, 0.23, 2.12, 0.55, 0.14, 0.63, 0.3, 0.56, 0.05, 0.01, 0.56, 0.0, 0.79, 0.41, 0.35, 1.37, 0.53, 0.48, 0.19, 0.57, 0.67, 0.29, 0.33, 0.19, 0.04], "other_optical_frequencies_cm-1": [], "highest_polar_longitudinal_frequency_cm-1": 271}, "ground_state": {"method": "r²SCAN", "program": "dft", "energy_above_hull_meV_per_atom": 4, "magnetic_order": "none"}, "notes_on_the_results": {"notes": ["The k-mesh may be coarse for the vibrations. It wasn't refined further, since a small error in their forces would change the static permittivity by under 4%.", "The least direct gap is only 0.67 eV in r²SCAN, whose gaps are usually too narrow, so the electronic permittivity and the figures that grow with it may be too large. In our tests r²SCAN's ε∞ was 7% above measurement in GaAs, but 29% in Cu₂O, whose band edge has d states.", "Of the 12.6 that the ions add to the mean permittivity, 2.12 comes from the vibration at 115 cm⁻¹ (kinetic energy 37% Si, 32% Sr and 31% Ca) and 1.37 from that at 200 cm⁻¹ (63% Si and 35% Ca). The lowest vibration that adds 0.1 or more is at 69 cm⁻¹ (93% Sr), and adds 0.38. The polar vibrations' mean frequency, weighted by what each adds and taken over inverse squares, is 135 cm⁻¹.", "The lowest optical vibration's kinetic energy is 93% Sr, and the highest one's 90% Si.", "The remaining notes are on the crystal's structure and ground state.", "At its size, the gap in r²SCAN is typically 20 to 40% too narrow, by our tests, and can be under half the real one."]}, "run_times": {"this_property": ["r²SCAN DFPT Γ-point phonons, permittivity and Born charges with their ground state (12 atoms, 96 k-points, further k-points of its own for the field's response): 10 s on one H100 GPU."]}}